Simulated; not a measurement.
{"formula": "CaCu3Cr4O12", "space_group": "Im-3", "property": "relaxed structure and formation energy", "method": {"name": "r²SCAN+U (U = 1 eV on Cr)", "program": "dft", "known_error": "On oxides and halides with a U in our tests, it missed measured formation enthalpies by 0.03 eV per atom and volumes by 1% on average. Its competing phases and elements may have used any of our builds. Put on one zero, their energies agreed within 0.13 meV per atom in nine of ten, but about one magnetic run in fifty ended in another state."}, "notes": ["A learned potential took the relaxation's first steps, and DFT finished it. No distortion of lower symmetry was looked for, except any that an order of spins or orbitals brings, so the crystal may be unstable against one.", "The hull is built from a list of measured and predicted phases of these elements, in the same method. Most of those were relaxed by a learned potential and then loosely by DFT, which in a few left the potential's cell as it was.", "The energies of the metals with a U, and of O₂, F₂ and Cl₂, each have a shift that is fitted to measured formation enthalpies.", "The states at the Fermi level are averaged over about 0.1 eV.", "The formation energy is relative to fcc Ca, fcc Cu, Cr's fitted energy and O₂'s fitted energy.", "Our list of phases has no other structure of this formula, so none was compared.", "r²SCAN binds monovalent Cu in oxides too weakly against divalent Cu and the metal, by about 0.1 eV for each Cu atom in our test against measurement. So it makes Cu₂O unstable against CuO and Cu, though the real one is stable.", "r²SCAN+U can choose the wrong magnetic order, or give one to a crystal that really has none."], "caution": "Some of these results are doubtful; see the notes after them.", "structure": {"cell": {"a": 7.238}, "sites": [["Ca", "2a", 0, 0, 0], ["Cu", "6b", 0, 0.5, 0.5], ["Cr", "8c", 0.25, 0.25, 0.25], ["O", "24g", 0, 0.1736, 0.3097]], "relaxed_in": "r²SCAN+U (U = 1 eV on Cr)", "before_relaxation": {"source": "a calculated one from the Alexandria database", "space_group": "Im-3", "cell": {"a": 7.385}, "sites": [["Ca", "2a", 0, 0, 0], ["Cu", "6b", 0, 0.5, 0.5], ["Cr", "8c", 0.25, 0.25, 0.25], ["O", "24g", 0, 0.1696, 0.3115]]}}, "values": {"formation_energy_eV_per_atom": -1.875, "energy_above_hull_meV_per_atom": 20, "band_gap_eV": 0.0, "states_at_fermi_level_per_eV_per_atom": 0.55, "unenhanced_sommerfeld_coefficient_mJ_per_K2_per_mol_of_atoms": 1.3, "density_g_per_cm3": 5.52, "volume_Å3_per_atom": 9.48, "magnetic_order": "antiferromagnetic", "kind_of_order_is_decided_in_this_method": true, "net_moment_μB_per_formula_unit": 0.0, "dimensions_of_bonding": 3, "is_polar": false, "nearest_neighbours_Å": {"Cu–O": 1.86, "Cr–O": 1.94, "Ca–O": 2.57}, "neighbours": {"Ca": "12 O at 2.57 Å [CaO₁₂ icosahedron]", "Cu": "4 O at 1.86 Å [CuO₄ square, angles 85 to 95°]", "Cr": "6 O at 1.94 Å [CrO₆ octahedron]", "O": "1 Cu at 1.86 Å, 2 Cr at 1.94 Å and 1 Ca at 2.57 Å"}, "shortest_distances_of_other_pairs_Å": {"Ca–Cr": 3.13, "Cu–Cr": 3.13, "Ca–Cu": 3.62, "Cu–Cu": 3.62, "Cr–Cr": 3.62}, "lowest_mixture_of_other_formulas": [{"formula": "CuO", "space_group": "C2/c", "share_of_atoms": 0.3, "formation_energy_eV_per_atom": -0.845, "structure_is_from": "the Materials Project"}, {"formula": "CaCrO4", "space_group": "I4_1/amd", "share_of_atoms": 0.3, "formation_energy_eV_per_atom": -2.456, "structure_is_from": "the Materials Project"}, {"formula": "Cr2O3", "space_group": "R-3c", "share_of_atoms": 0.25, "formation_energy_eV_per_atom": -2.375, "structure_is_from": "the Materials Project"}, {"formula": "CrO2", "space_group": "P4_2/mnm", "share_of_atoms": 0.15, "formation_energy_eV_per_atom": -2.077, "structure_is_from": "the Materials Project"}], "energy_above_that_mixture_meV_per_atom": 20}, "notes_on_the_results": {"notes": ["Through its 12 O, Ca shares faces with 8 Cr, and edges with 6 Cu. Through its 4 O, Cu shares edges with 2 Ca, and corners with 8 Cr. Through its 6 O, Cr shares faces with 2 Ca, and corners with 6 Cu and 6 Cr (Cr–O–Cr 138°).", "Occupations of the d shells' natural orbitals, out of 1 for each spin, with U = 1 eV on Cr: Cr, majority 0.92 × 2, 0.87, 0.33 × 2 and minority 0.27 × 2, 0.15, 0.11 × 2.", "The electrons with a U may settle in several states, and this is the lowest that a search found in this cell.", "Its Fermi level lies about 0.1 eV below a gap of about 0.6 eV, with 2 holes between them for every 40 atoms.", "The crystal comes out as a metal with its U, which suits insulators: a U favours moments, and an order of charges or orbitals that would open a gap can be missed."]}, "run_times": {"relaxation_and_ground_state": ["The learned potential PET-OMat, first guess at the structure, which DFT may not use (20 atoms): 13 s on 4 vCPUs (AMD EPYC).", "r²SCAN+U single point, 21 runs: from 8 s (20 atoms, 5×5×5 k-mesh, light settings) to 69 s (20 atoms, 4×4×4 k-mesh, spin-polarised, light settings) on 4 vCPUs, summing to 10 min.", "r²SCAN+U single point, 21 runs (spin-polarised): from 9 s (20 atoms, 5×5×5 k-mesh, light settings) to 38 s (40 atoms, 256 k-points) on 16 vCPUs, summing to 6.1 min.", "r²SCAN+U search for the lowest filling of the orbitals, 2 runs (spin-polarised, light settings): 18 s (40 atoms, 2×2×2 k-mesh) and 4.4 min (20 atoms, 3×3×3 k-mesh) on 4 vCPUs.", "r²SCAN+U relaxation, 3 runs (spin-polarised, 5 steps): from 16 s to 29 s (both of those: 20 atoms, 6×6×6 k-mesh) on 16 vCPUs (AMD EPYC), summing to 74 s.", "r²SCAN+U single point with band energies (40 atoms, 256 k-points, bands at 65 k-points, spin-polarised): 79 s on 16 vCPUs (AMD EPYC).", "Together these used 3.3 vCPU-hours."]}}